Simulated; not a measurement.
{"material": "amorphous Ta₆₄Ti₁₃Zr₁₂Si₁₁ oxide", "family": "amorphous high-κ oxides", "design": {"base": "Ta", "second": "Zr", "second_percent": 12, "third": "Ti", "third_percent": 13, "fourth": "Si", "fourth_percent": 11, "nitrogen": 0}, "nominal_atomic_percent": {"O": 69.88, "Si": 3.31, "Ta": 19.28, "Ti": 3.92, "Zr": 3.61}, "method": "One cell of this glass, which learned potentials quenched from the melt and DFT then relaxed. One cell's values scatter about the glass's. Springs kept the hot anions from pairing. So fast a quench leaves more disorder than a real glass has, and the composition may really crystallise or unmix. VASP then calculated the cells in r²SCAN+rVV10 at one k-point, without spin. A cell counts as relaxed if no force is over 0.15 eV/Å. A learned potential proposes how the ions follow a strain or a field, and directions in which it slides are pinned. That can leave one cell's modulus a fifth too high. The moduli are Voigt's averages, an upper bound. Neighbours are counted within 1.32 times the cation's usual distance to its three nearest anions, and their means are over the cations. The mean bond length averages each kind of bond's median. The formation energy is from the elements' crystals and molecules, whose runs had their own cutoff and k-meshes, with no correction. The electrons' responses are plain r²SCAN's. The spectrum is of independent electrons on a finer mesh, with the empty bands raised by HSE06's shift. Tauc's line is fitted where α is 30,000 to 200,000 per cm, and no gap is given where it ends well below the cells' lowest transitions. The index is at 633 nm, from ε∞ in a finite field, with that spectrum's dispersion.", "check_against_measurements": {"summary": "Against measurements on dense films and bulk glasses of oxides and oxynitrides, this method's mean error, and its root-mean-square error in a change, were: density 1% low and 5% (45 cases); Young's modulus 18% low and 21% (29 cases); index 1% high and 3% (34 cases); dielectric constant κ 3% low and 37% (76 cases); Tauc gap 13% low and 23% (31 cases, and 1 with no value). Over amorphous materials of all sorts, they were 1% high and 2% for 50 bond lengths, and 1% high and 13% for 53 coordination numbers. No formation energy or thermal conductivity was compared.", "properties": {"density": {"bar": "met", "least_change_taken_as_resolved": "12%"}, "Young's modulus": {"bar": "missed, with an error in a change of 21% (23% among films), against a bar of 11% and 64% for predicting no change", "least_change_taken_as_resolved": "26%"}, "refractive index": {"bar": "missed, with an error in a change of 4.1% among films, against a bar of 3.5% and 19% for predicting no change", "least_change_taken_as_resolved": "7%"}, "dielectric constant κ": {"bar": "missed, with an error in a change of 37% (45% among films), against a bar of 15% and 90% for predicting no change", "least_change_taken_as_resolved": "57%"}, "Tauc gap": {"bar": "missed, with an error in a change of 23%, against a bar of 9% and 39% for predicting no change", "least_change_taken_as_resolved": "26%"}, "mean bond length": {"bar": "missed, with an error in a change of 2.7% among films, against a bar of 2% and 22% for predicting no change", "least_change_taken_as_resolved": "4%"}, "mean coordination number": {"bar": "missed, with an error in a change of 13% (15% among films), against a bar of 10% and 69% for predicting no change", "least_change_taken_as_resolved": "17%"}}}, "atoms_in_the_cell": {"O": 72, "Si": 3, "Ta": 20, "Ti": 4, "Zr": 4}, "density_g_per_cm3": 6.462, "youngs_modulus_gpa": 89.873, "mean_coordination": 5.613, "mean_bond_length_angstrom": 1.96, "formation_energy_ev_per_atom": -3.121, "static_dielectric_constant": 16.034, "refractive_index": 2.075, "tauc_gap_ev": 4.528, "bulk_modulus_gpa": 73.72, "shear_modulus_gpa": 34.651, "electronic_dielectric_constant": 4.138, "hse06_gap_between_levels_at_gamma_ev": 4.706, "failures": [], "structure_from_the_learned_potential": {"cubic_cell_side_angstrom": 11.216, "positions_angstrom": {"O": [[7.262, 2.304, 10.939], [8.99, 10.437, 4.486], [5.592, 6.995, 6.368], [1.58, 4.416, 0.042], [5.761, 7.046, 2.232], [7.893, 8.6, 11.157], [3.012, 10.903, 11.151], [10.409, 1.448, 3.26], [1.564, 6.211, 9.449], [6.925, 0.423, 4.237], [5.06, 2.049, 7.158], [5.296, 0.886, 1.052], [9.836, 1.818, 0.679], [1.502, 0.782, 5.114], [3.539, 2.95, 0.929], [3.259, 5.243, 6.041], [0.648, 4.983, 7.042], [10.035, 9.087, 8.671], [2.802, 0.539, 8.475], [7.895, 6.216, 7.552], [8.66, 7.814, 2.703], [7.062, 8.35, 8.387], [5.468, 7.66, 10.051], [10.129, 10.563, 2.074], [6.278, 3.874, 1.456], [7.752, 10.569, 1.821], [7.871, 2.203, 2.571], [10.158, 5.517, 4.852], [4.992, 2.796, 9.736], [1.58, 0.517, 2.69], [8.655, 9.888, 6.911], [6.955, 5.641, 9.796], [8.848, 4.529, 2.344], [2.565, 9.26, 5.567], [10.456, 7.623, 6.377], [3.958, 6.576, 8.198], [11.091, 2.948, 5.303], [5.658, 4.588, 7.866], [9.182, 4.463, 10.926], [1.359, 1.728, 11.067], [5.402, 10.708, 9.424], [10.401, 8.412, 0.356], [7.495, 5.891, 4.088], [4.047, 7.334, 4.524], [9.147, 1.216, 7.145], [3.939, 10.547, 3.01], [8.054, 10.782, 9.592], [7.822, 8.031, 5.645], [10.989, 6.699, 2.531], [5.142, 5.133, 3.983], [3.758, 5.986, 11.123], [6.339, 11.04, 6.56], [2.922, 6.022, 2.394], [4.305, 9.122, 7.365], [3.389, 8.483, 1.358], [9.938, 6.67, 9.069], [2.368, 3.545, 4.048], [4.039, 0.265, 5.379], [0.433, 10.674, 0.142], [11.105, 0.394, 8.893], [1.531, 9.087, 3.203], [0.934, 2.811, 1.994], [1.535, 6.447, 4.337], [6.157, 9.043, 4.24], [5.359, 2.578, 4.151], [5.587, 9.331, 0.537], [1.506, 9.333, 9.345], [9.171, 3.881, 8.12], [7.865, 3.227, 5.183], [3.189, 3.778, 8.267], [1.859, 7.19, 6.889], [1.358, 7.08, 0.488]], "Si": [[4.764, 3.278, 8.187], [1.937, 2.998, 0.705], [2.157, 5.876, 10.948]], "Ta": [[9.326, 6.053, 3.288], [1.544, 7.379, 2.499], [5.906, 6.48, 8.321], [8.843, 7.933, 7.274], [8.979, 9.082, 1.387], [0.929, 2.189, 3.991], [8.722, 5.255, 9.26], [4.785, 7.419, 0.744], [5.376, 2.623, 0.353], [1.563, 11.16, 9.75], [8.625, 0.44, 3.11], [6.629, 9.38, 9.929], [3.268, 5.224, 4.158], [8.491, 3.069, 0.863], [6.036, 7.21, 4.465], [2.512, 10.56, 4.293], [9.404, 10.965, 8.337], [0.167, 0.777, 1.393], [4.25, 10.51, 1.185], [2.38, 5.421, 7.77]], "Ti": [[0.404, 6.356, 5.848], [3.594, 7.82, 6.367], [7.387, 10.023, 5.359], [5.567, 1.246, 5.303]], "Zr": [[0.141, 7.988, 9.918], [4.513, 11.048, 7.652], [6.79, 3.865, 3.585], [9.383, 2.995, 6.351]]}}, "structure_relaxed_by_dft": {"cubic_cell_side_angstrom": 11.162, "positions_angstrom": {"O": [[7.23, 2.315, 10.847], [8.944, 10.337, 4.436], [5.548, 6.966, 6.362], [1.535, 4.399, 0.049], [5.752, 7.012, 2.261], [7.853, 8.495, 11.097], [3.026, 10.873, 11.093], [10.344, 1.428, 3.257], [1.527, 6.192, 9.41], [6.899, 0.435, 4.2], [5.03, 2.046, 7.107], [5.315, 0.892, 1.07], [9.792, 1.787, 0.661], [1.468, 0.778, 5.123], [3.51, 2.936, 0.939], [3.203, 5.166, 6.021], [0.578, 4.983, 7.042], [10.022, 9.06, 8.599], [2.805, 0.58, 8.432], [7.857, 6.156, 7.504], [8.599, 7.775, 2.723], [7.032, 8.294, 8.348], [5.417, 7.63, 9.993], [10.091, 10.496, 2.059], [6.262, 3.893, 1.431], [7.72, 10.526, 1.75], [7.826, 2.19, 2.532], [10.108, 5.454, 4.843], [4.951, 2.763, 9.681], [1.591, 0.527, 2.688], [8.599, 9.821, 6.878], [6.909, 5.608, 9.769], [8.822, 4.485, 2.336], [2.543, 9.223, 5.578], [10.4, 7.633, 6.275], [3.903, 6.532, 8.173], [11.048, 2.97, 5.284], [5.616, 4.567, 7.817], [9.176, 4.481, 10.888], [1.346, 1.717, 10.991], [5.383, 10.686, 9.419], [10.353, 8.341, 0.347], [7.479, 5.846, 4.091], [4.019, 7.299, 4.522], [9.116, 1.209, 7.055], [3.927, 10.504, 3.014], [8.034, 10.729, 9.569], [7.752, 7.974, 5.612], [10.943, 6.682, 2.524], [5.148, 5.127, 4.02], [3.741, 5.931, 11.041], [6.324, 11.007, 6.526], [2.959, 6.007, 2.358], [4.308, 9.087, 7.365], [3.379, 8.451, 1.358], [9.877, 6.676, 8.968], [2.374, 3.521, 3.993], [4.022, 0.273, 5.367], [0.461, 10.574, 0.146], [11.051, 0.41, 8.865], [1.522, 9.065, 3.208], [0.9, 2.787, 1.981], [1.54, 6.405, 4.306], [6.102, 9.031, 4.2], [5.303, 2.56, 4.068], [5.58, 9.265, 0.551], [1.546, 9.29, 9.27], [9.085, 3.806, 8.125], [7.791, 3.17, 5.163], [3.14, 3.731, 8.242], [1.836, 7.144, 6.861], [1.361, 7.068, 0.492]], "Si": [[4.724, 3.262, 8.145], [1.912, 2.981, 0.7], [2.137, 5.849, 10.903]], "Ta": [[9.29, 6.018, 3.275], [1.563, 7.362, 2.494], [5.861, 6.454, 8.287], [8.815, 7.884, 7.26], [8.941, 9.011, 1.379], [0.924, 2.185, 3.975], [8.673, 5.233, 9.214], [4.765, 7.356, 0.758], [5.351, 2.622, 0.349], [1.575, 11.121, 9.705], [8.572, 0.433, 3.075], [6.604, 9.332, 9.899], [3.266, 5.204, 4.136], [8.462, 3.066, 0.839], [6.03, 7.184, 4.452], [2.501, 10.522, 4.299], [9.359, 10.927, 8.283], [0.168, 0.75, 1.386], [4.255, 10.466, 1.191], [2.337, 5.372, 7.747]], "Ti": [[0.386, 6.335, 5.814], [3.577, 7.794, 6.369], [7.348, 9.964, 5.318], [5.542, 1.27, 5.258]], "Zr": [[0.17, 7.963, 9.851], [4.522, 11.022, 7.638], [6.764, 3.852, 3.559], [9.337, 3.009, 6.319]]}}, "run_times": ["melt and quench on the learned potential PET-MAD-S 1.6 (with VASP's single points, to correct its pressure), 6 runs (96 to 103 atoms): 8,148 to 10,042 s each on 4 vCPUs (AMD EPYC).", "r²SCAN+rVV10 relaxation in VASP, 6 runs (96 to 103 atoms): 661 to 2,785 s each on 16 vCPUs (AMD EPYC).", "r²SCAN response to a field in VASP, 4 runs (96 to 103 atoms): 1,202 to 3,145 s each on 16 vCPUs (AMD EPYC, Intel Xeon).", "r²SCAN+rVV10 force constants in VASP, 4 runs (96 to 103 atoms): 461 to 977 s each on 16 vCPUs (AMD EPYC, Intel Xeon).", "r²SCAN+rVV10 elastic constants in VASP, 6 runs (96 to 103 atoms): 954 to 2,408 s each on 16 vCPUs (AMD EPYC).", "HSE06 levels in VASP, 4 runs (96 to 103 atoms): 200 to 429 s each on 16 vCPUs (AMD EPYC, Intel Xeon).", "r²SCAN optical spectrum in VASP, 4 runs (96 to 103 atoms): 536 to 1,456 s each on 16 vCPUs (AMD EPYC, Intel Xeon)."]}